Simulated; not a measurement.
{"formula": "ZrNiSn", "space_group": "F-43m", "property": "relaxed structure and ground state", "method": {"name": "LAK", "program": "VASP 6.6.1", "in_general": "The crystal is relaxed with density functional theory in VASP, a plane-wave PAW code, using LAK, a meta-GGA functional, with spin. DFT starts from a learned potential's guess (PET-MAD or PET-OMat) where that lies near the starting structure, and from the starting structure too where the guess goes far. A few collinear magnetic orders are tried wherever a moment survives, and the relaxation keeps the starting symmetry unless such an order lowers it. All this is at 0 K, for perfectly ordered crystals, without zero-point energy, spin–orbit coupling, a Hubbard U or long-range dispersion forces. VASP gives the energies, forces and stresses, and our own optimiser moves the atoms and the cell, with the stress corrected for the finite cutoff."}, "structure": {"cell": {"a": 6.216}, "sites": [["Zr", "4a", 0, 0, 0], ["Ni", "4c", 0.25, 0.25, 0.25], ["Sn", "4b", 0.5, 0.5, 0.5]], "relaxed_in": "LAK", "starting_structure": "a calculated one from the Materials Project", "before_relaxation": {"space_group": "F-43m", "cell": {"a": 6.115}, "sites": [["Zr", "4a", 0, 0, 0], ["Ni", "4c", 0.25, 0.25, 0.25], ["Sn", "4b", 0.5, 0.5, 0.5]]}}, "values": {"volume_Å3_per_atom": 20.02, "density_g_per_cm3": 7.43, "formation_energy_eV_per_atom": -0.613, "band_gap_eV": 0.69, "least_direct_gap_eV": 1.35, "magnetic_order": "none"}, "notes_on_the_results": {"notes": ["Relaxed ZrNiSn: space group F-43m, 3 atoms in the primitive cell, 20.02 Å³ per atom, 7.43 g/cm³", "Neighbours: Zr has 4 Ni at 2.69 Å and 6 Sn at 3.11 Å. Ni has 4 Zr at 2.69 Å and 4 Sn at 2.69 Å. Sn has 4 Ni at 2.69 Å and 6 Zr at 3.11 Å.", "Formation energy: −0.613 eV per atom, from hcp Zr (space group P6_3/mmc), ferromagnetic fcc Ni (space group Fm-3m) and grey Sn (space group Fd-3m).", "Magnetism: no moments survive from a start with parallel spins.", "Band gap (LAK): 0.69 eV, indirect, from Γ to X. The least direct gap is 1.35 eV, at X."]}, "run_times": {"this_calculation": ["VASP, LAK single point, 3 runs (3 atoms): from 60 s (5×5×5 k-mesh, spin-polarised, light settings) to 76 s (8×8×8 k-mesh) on 4 vCPUs (AMD EPYC), summing to 3.4 min.", "The learned potential PET-OMat, finite-difference Hessian to precondition DFT's relaxation (3 atoms): 9 s on 4 vCPUs (AMD EPYC).", "VASP, LAK relaxation (3 atoms, 6×6×6 k-mesh, 4 steps): 3.0 min on 4 vCPUs (AMD EPYC).", "VASP, LAK single point with band energies (3 atoms, 7×7×7 k-mesh, bands at 78 k-points): 2.5 min on 4 vCPUs (AMD EPYC).", "Together these used 36 vCPU-minutes."]}}